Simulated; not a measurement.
{"series": "Knocking atoms off bare Ru(0001), then modified (added Cl: 4 in the cell, or 5.3 per nm²), along the normal", "what_changes": "the kicked atoms", "about": "These values are gathered from the members' own records, and the series may have further members that aren't given here. A pair of members is compared in the methods that have both. The methods disagree on it if two put it in opposite orders, each by more than any stated margin, and it's otherwise too close to tell if one is within that margin. Signs are counted likewise. A percentage is null where the mean size is within the margin. Agreement between methods doesn't show that they're right.", "quantities": [{"quantity": "the least kick that takes it off, in eV", "methods_and_checks": ["Molecular dynamics in r²SCAN in VASP, on few k-points, with each threshold found to within 3%. Where surfaces are compared, each has one site, chosen for its few bonds to the host, and beside a foreign atom if any is. It needn't be the easiest site. A group's atoms all get the same velocity, and the threshold for a recoil of just one of them could be quite different. A sample was searched again in other functionals. Three thresholds in r²SCAN were checked against electron-beam damage. A threshold's largest part is the energy to free an atom, which was checked by 24 elements' cohesive energies, without zero-point or spin–orbit terms. In r²SCAN those are a mean of 0.36 eV (6%) off, and the differences between elements 0.51 eV (25%), of which 94% have the right sign. The three thresholds meet the marks that were set beforehand, but those differences miss theirs, of 20%, so a comparison between elemental solids is rough."], "members": [{"member": "Cl from atom 42, with 3 bonds to Ru", "r²SCAN": 3.96}, {"member": "RuCl from atom 36, with 11 bonds to Ru", "r²SCAN": 9.08}]}, {"quantity": "the frozen removal energy, in eV", "methods_and_checks": ["In VASP, on few k-points. The energy to take the kicked atoms far away with every atom frozen, theirs and the slab's, as single points on the r²SCAN structure. The slab and the free atoms are each neutral, and each the lowest that a few starting spins led to. The other methods start from r²SCAN's electronic states, and only rVV10 has long-range dispersion. Nothing relaxes, so it's more than a desorption energy. It can't be measured."], "members": [{"member": "Cl from atom 42, with 3 bonds to Ru", "r²SCAN": 3.91, "r²SCAN+rVV10": 4.12, "PBEsol": 4.27, "RPBE": 3.39}, {"member": "RuCl from atom 36, with 11 bonds to Ru", "r²SCAN": 8.47, "r²SCAN+rVV10": 9.09, "PBEsol": 10.13, "RPBE": 7.37}], "agreement": {"margin": 0.1, "all methods": {"on_each_member's_sign": {"agree": 2, "disagree": 0}, "on_each_pair's_order": {"agree": 1, "disagree": 0}}, "r²SCAN+rVV10 against r²SCAN": {"on_each_member's_sign": {"agree": 2, "disagree": 0}, "on_each_pair's_order": {"agree": 1, "disagree": 0}, "mean_difference": 0.415, "mean_absolute_difference_as_percent_of_the_mean_size": 6.7, "mean_absolute_difference_in_changes_between_members_as_percent_of_their_mean_size": 9.0}, "PBEsol against r²SCAN": {"on_each_member's_sign": {"agree": 2, "disagree": 0}, "on_each_pair's_order": {"agree": 1, "disagree": 0}, "mean_difference": 1.01, "mean_absolute_difference_as_percent_of_the_mean_size": 16.3, "mean_absolute_difference_in_changes_between_members_as_percent_of_their_mean_size": 28.5}, "RPBE against r²SCAN": {"on_each_member's_sign": {"agree": 2, "disagree": 0}, "on_each_pair's_order": {"agree": 1, "disagree": 0}, "mean_difference": -0.81, "mean_absolute_difference_as_percent_of_the_mean_size": 13.1, "mean_absolute_difference_in_changes_between_members_as_percent_of_their_mean_size": 12.7}}}]}